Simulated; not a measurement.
{"formula": "Co2Ni", "space_group": "Cmcm", "property": "band gap", "method": {"name": "HSE06, without phonons or spin–orbit coupling", "program": "dft", "known_error": "In our tests HSE06 closed several narrow gaps, of up to 0.3 eV, and an optical one of 0.75 eV. A zero can also be false where the real crystal has a lower symmetry."}, "notes": ["The remaining notes are on the crystal's structure and ground state.", "r²SCAN puts the magnetic metals Cr, Fe and Co too low in energy beside many of their compounds, so one that has been made can seem unstable, most of all where that element is among its competing phases.", "r²SCAN can give a metal moments that are too large, or that the real one lacks, and can choose the wrong order."], "structure": {"cell": {"a": 7.41, "b": 4.304, "c": 3.984}, "sites": [["Co", "8g", 0.1675, 0.1626, 0.25], ["Ni", "4c", 0, 0.6608, 0.25]], "relaxed_in": "r²SCAN", "starting_structure": "a calculated one from the Alexandria database"}, "values": {"band_gap_eV": 0.0}, "ground_state": {"method": "r²SCAN", "program": "dft", "energy_above_hull_meV_per_atom": 15, "band_gap_eV": 0.0, "magnetic_order": "ferromagnetic"}, "notes_on_the_results": {"notes": ["Neither spin has a gap at the Fermi level in HSE06."]}, "run_times": {"this_property": ["HSE06 single point with band energies (6 atoms, 7×7×7 k-mesh, bands at 12 k-points, spin-polarised): 6.0 min on 16 vCPUs (AMD EPYC).", "HSE06 single point (6 atoms, 7×7×7 k-mesh, spin-polarised): 5.8 min on 16 vCPUs (AMD EPYC).", "Together these used 3.1 vCPU-hours."]}}